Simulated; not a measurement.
{"reaction": "TiH → Ti + H", "what": "Loss of H from titanium monohydride as a radical, in the gas", "about": "Each species is calculated as one uncharged molecule in vacuum, in its lowest form found, whatever its form in a real solid, liquid or vapour. Molecules are chosen to fill series, and some have never been made.", "series": ["Loss of H from MH as a radical, in the gas", "Loss of X from TiX as a radical, in the gas", "Loss of H from TiHₙ as a radical, in the gas"], "method": {"program": "The DFT code, in Gaussian basis sets, with all electrons and scalar relativity (X2C).", "structures": "Shapes, conformers and spins were searched with the learned potential OrbMol-v2. The lowest few of each spin were then relaxed in PBE0-D3(BJ), which also gave the harmonic vibrations. That used x2c-TZVPPall on C and H, and the energies' basis on other atoms.", "energies": "Single points on those structures, each with a search for lower electronic states, in x2c-TZVPPall (quadruple zeta from K on) with added diffuse functions, and with no counterpoise correction. Open shells are unrestricted, and so is a singlet where that lowers it. Each species has the spin that is lowest in ωB97M-V, which is the main method. ωB97M(2) is a double hybrid. Its second-order term can fail badly for a partly filled d shell, above all in the first row.", "CCSD(T)": "On restricted Hartree–Fock orbitals, in x2c-TZVPPall, plus MP2's change on going to x2c-QZVPPall with added diffuse functions. Hf to Hg instead have cc-pwCVTZ-PP and cc-pwCVQZ-PP, with core potentials. The valence is correlated, with any shells just under it, and the rest is frozen. It isn't extrapolated to a complete basis.", "thermal_terms": "An ideal gas at 1 bar, of rigid rotors with PBE0-D3(BJ)'s unscaled harmonic vibrations. The entropy of modes under about 100 cm⁻¹ is damped by Grimme's formula. Only one conformer counts, so entropies and free energies of floppy molecules are rough. All the methods share these terms, and the spin–orbit shift.", "charges_and_bond_orders": "Intrinsic charges and spin populations come from the DFT code's own form of intrinsic atomic orbitals, and bond orders are Wiberg–Mayer indices in similar orbitals.", "spin_orbit_coupling": "Only degenerate radicals' first-order lowering is counted, from their PBE0 orbitals, or for a free atom from the DFT code's built-in PBE atom."}, "check_against_measurements": "This reaction counts as unchecked, as the check had too few cases like it. On 30 measured transition metals' bond enthalpies (nearly all to F, Cl or methyl, and none of them to Zr or Hf), ωB97M-V is off by a mean of 18 kJ/mol (4.8%), and passes the marks that were set beforehand.", "check_of_the_search": "Of 139 random reactions that were searched again, with 2.5 times the effort and other random starts, 0 of 263 species and 2 of 32 saddles came out over 4 kJ/mol lower. The largest fall in a barrier was 41 kJ/mol (13%). The reaction enthalpies moved by a mean of 0.1 kJ/mol (0.04%). That leaves out 1 whose repeat hadn't ended.", "doubts": ["Some of these results are doubtful; see the notes after them."], "products_less_reactants": {"enthalpy_at_298_K_kJ_per_mol": {"ωB97M-V": 224.9, "PBE0-D3(BJ)": 252.5, "r²SCAN-D4": 283.9, "ωB97M(2)": 214.8, "CCSD(T)": 209.1}, "agreement": "The 5 values agree on its sign. They span 75 kJ/mol, or 33% of ωB97M-V's.", "its_parts_kJ_per_mol": {"ωB97M-V electronic energy": 231.3, "spin–orbit shift": -0.9, "PBE0-D3(BJ) zero-point energy": -9.4, "heating to 298 K": 3.9}, "PBE0-D3(BJ)_entropy_at_298_K_J_per_mol_K": 83, "ωB97M-V_Gibbs_energy_at_1_bar_kJ_per_mol": {"298 K": 200, "500 K": 183, "700 K": 164}, "D3(BJ)_dispersion's_part_of_PBE0's_value_kJ_per_mol": 1.2}, "the_broken_bond_in_PBE0-D3(BJ)": {"ligand": "H", "distances_Å": {"Ti–H": 1.757}, "bond_order": 0.84, "relaxed_force_constant_N_per_m": 143, "ligand's_intrinsic_charge_e": -0.4, "ligand's_Bader_charge_e": -0.58, "electronic_energy_to_part_the_unrelaxed_fragments_kJ_per_mol": 257, "their_relaxation_afterwards_kJ_per_mol": {"the rest": 0, "the ligand": 0}}, "ceilings_on_the_rate": {"method": "A rough ceiling, as no path was searched: the equilibrium constant, times the rate at which the two products would rejoin if every collision of hard spheres 5 Å across did so, and at most kT/h. A barrier to rejoining, a change of spin or the need to line up makes the real rate lower, perhaps by powers of ten. It's the forward rate alone, in the high-pressure limit, so a small molecule at a reactor's pressure can be far slower, and a surface far faster. The rates aren't checked against measurements, and an error of 10 kJ/mol changes one 8-fold at 300 °C. The methods share their entropies, whose error can be tenfold too, and isn't in the spread.", "200 °C": {"log10_of_the_rate_per_s": {"ωB97M-V": -9.9, "PBE0-D3(BJ)": -12.9, "r²SCAN-D4": -16.4, "ωB97M(2)": -8.7, "CCSD(T)": -8.1}, "spread_across_methods_in_powers_of_ten": 8.3, "in_ωB97M-V": {"set_by": "the products' parting", "ΔH_kJ_per_mol": 227, "log10_of_the_prefactor_of_exp(−ΔH/RT)_per_s": 15.2}}, "300 °C": {"log10_of_the_rate_per_s": {"ωB97M-V": -5.5, "PBE0-D3(BJ)": -8.0, "r²SCAN-D4": -10.9, "ωB97M(2)": -4.6, "CCSD(T)": -4.1}, "spread_across_methods_in_powers_of_ten": 6.8, "in_ωB97M-V": {"set_by": "the products' parting", "ΔH_kJ_per_mol": 228, "log10_of_the_prefactor_of_exp(−ΔH/RT)_per_s": 15.3}}, "400 °C": {"log10_of_the_rate_per_s": {"ωB97M-V": -2.4, "PBE0-D3(BJ)": -4.6, "r²SCAN-D4": -7.0, "ωB97M(2)": -1.7, "CCSD(T)": -1.2}, "spread_across_methods_in_powers_of_ten": 5.8, "in_ωB97M-V": {"set_by": "the products' parting", "ΔH_kJ_per_mol": 229, "log10_of_the_prefactor_of_exp(−ΔH/RT)_per_s": 15.3}}}, "species": [{"species": "TiH", "name": "titanium monohydride", "formula": "HTi", "spin": "quartet", "⟨S²⟩_in_ωB97M-V": 3.759, "spins_tried": ["doublet", "quartet"], "electronic_energies_of_other_low_spins_over_this_one_kJ_per_mol": {"broken-symmetry doublet (a mixture of spins, with ⟨S²⟩ = 1.56 in ωB97M-V)": {"ωB97M-V": 34.2, "PBE0-D3(BJ)": 54.8, "r²SCAN-D4": 56.8, "ωB97M(2)": 39.8}}, "starts_relaxed": {"by the learned potential": 18, "by DFT, until clearly higher": 2}, "in_PBE0-D3(BJ)": {"bonds_to_the_centre": [{"ligand": "H", "count": 1, "distances_Å": {"Ti–H": 1.757}, "bond_order": 0.84, "relaxed_force_constant_N_per_m": 143, "ligand's_intrinsic_charge_e": -0.4}], "centre's_charge_e": {"intrinsic": 0.4, "Bader": 0.58}, "centre's_intrinsic_spin_population": 3.05, "dipole_moment_D": 2.65, "highest_filled_level_eV": -4.71, "orbital_gap_eV": 3.15, "zero_point_energy_kJ_per_mol": 9.4, "entropy_at_298_K_J_per_mol_K": 212, "strongest_harmonic_infrared_bands_[cm⁻¹,km/mol]": [[1566, 309]], "atoms_Å": "Ti 0.000 0.000 0.000; H 0.457 0.560 1.601"}}, {"species": "Ti", "name": "titanium atom", "formula": "Ti", "spin": "triplet", "⟨S²⟩_in_ωB97M-V": 2.002, "spins_tried": ["singlet", "triplet", "quintet"], "electronic_energies_of_other_low_spins_over_this_one_kJ_per_mol": {"quintet": {"ωB97M-V": 51.4, "PBE0-D3(BJ)": 6.4, "r²SCAN-D4": -27.8, "ωB97M(2)": 74.5}, "broken-symmetry singlet (a mixture of spins, with ⟨S²⟩ = 1.00 in ωB97M-V)": {"ωB97M-V": 45.7, "PBE0-D3(BJ)": 48.2, "r²SCAN-D4": 43.3, "ωB97M(2)": 45.6}}, "in_PBE0-D3(BJ)": {"centre's_intrinsic_spin_population": 2.0, "dipole_moment_D": 0.0, "highest_filled_level_eV": -4.74, "orbital_gap_eV": 2.45, "zero_point_energy_kJ_per_mol": 0.0, "entropy_at_298_K_J_per_mol_K": 180, "atoms_Å": "Ti 0.000 0.000 0.000"}}, {"species": "H", "name": "hydrogen atom", "formula": "H", "smiles": "[H]", "spin": "doublet", "⟨S²⟩_in_ωB97M-V": 0.75}], "notes_on_the_results": {"doubts": ["The methods disagree on the spin of Ti: the quintet is lower in r²SCAN-D4. Every value is for the triplet.", "CCSD(T) is unsure for TiH, whose T1 diagnostic is 0.052."]}, "run_times": ["search over shapes, conformers and spins, with the learned potential OrbMol-v2 (2 atoms): 12 s on 4 vCPUs (AMD EPYC).", "PBE0-D3(BJ) relaxations and vibrations, in the DFT code, 3 runs (1 to 2 atoms): 4 to 155 s each on 4 vCPUs (AMD EPYC, Intel Xeon).", "single points in four functionals, with PBE0's charges and bond orders, in the DFT code, 6 runs (1 to 2 atoms): 7 to 106 s each on 4 vCPUs (AMD EPYC, Intel Xeon).", "CCSD(T) in a triple-zeta basis, and MP2 in a quadruple-zeta one, in the DFT code, 3 runs (1 to 2 atoms): 2 to 41 s each on 4 vCPUs (AMD EPYC).", "PBE0-D3(BJ) single points of the two unrelaxed fragments, in the DFT code (1 atoms): 11 s on 4 vCPUs (AMD EPYC)."]}